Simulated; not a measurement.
{"formula": "In6Ga5", "space_group": "C2/m", "property": "relaxed structure and formation energy", "method": {"name": "r²SCAN", "program": "dft", "known_error": "On alloys and other crystals with few anions or none in our tests, it missed measured formation enthalpies by 0.05 eV per atom and volumes by 1.5% on average. Its competing phases and elements may have used any of our builds. Put on one zero, their energies agreed within 0.13 meV per atom in nine of ten, but about one magnetic run in fifty ended in another state."}, "notes": ["The hull is built from a list of measured and predicted phases of these elements, in the same method. Most of those were relaxed by a learned potential and then loosely by DFT, which in a few left the potential's cell as it was.", "The states at the Fermi level are averaged over about 0.1 eV.", "A label such as In1 counts that element's sites, in the structure's order.", "The formation energy is relative to tetragonal In and α-Ga.", "Our list of phases has no other structure of this formula, so none was compared."], "caution": "Some of these results are doubtful; see the notes after them.", "structure": {"cell": {"a": 6.241, "b": 10.066, "c": 8.383, "beta": 104.21}, "sites": [["In", "4i", 0.294, 0, 0.7913], ["In", "8j", 0.1999, 0.3454, 0.7119], ["Ga", "2a", 0, 0, 0], ["Ga", "4g", 0, 0.2703, 0], ["Ga", "4h", 0, 0.1326, 0.5]], "relaxed_in": "r²SCAN", "before_relaxation": {"source": "a calculated one from the Alexandria database", "space_group": "C2/m", "cell": {"a": 7.277, "b": 10.631, "c": 7.032, "beta": 102.69}, "sites": [["In", "4i", 0.3183, 0, 0.7981], ["In", "8j", 0.1835, 0.3514, 0.6939], ["Ga", "2a", 0, 0, 0], ["Ga", "4g", 0, 0.2544, 0], ["Ga", "4h", 0, 0.1251, 0.5]]}}, "values": {"formation_energy_eV_per_atom": 0.064, "energy_above_hull_meV_per_atom": 75, "cohesive_energy_eV_per_atom": 2.53, "band_gap_eV": 0.0, "states_at_fermi_level_per_eV_per_atom": 0.41, "unenhanced_sommerfeld_coefficient_mJ_per_K2_per_mol_of_atoms": 0.96, "density_g_per_cm3": 6.75, "volume_Å3_per_atom": 23.21, "magnetic_order": "none", "dimensions_of_bonding": 3, "is_polar": false, "nearest_neighbours_Å": {"Ga–Ga": 2.67, "In–Ga": 2.83}, "neighbours": {"In1": "5 Ga (1 at 2.83 and 4 at 2.99 Å) and 2 In at 3.18 Å", "In2": "5 Ga at 2.87 to 3.09 Å and 2 In at 3.11 and 3.18 Å", "Ga1": "2 Ga at 2.72 Å and 6 In (2 at 2.83 and 4 at 3.09 Å)", "Ga2": "3 Ga (1 at 2.72 and 2 at 3.15 Å) and 6 In (2 at 2.91, 2 at 2.99 and 2 at 3.07 Å)", "Ga3": "1 Ga at 2.67 Å and 6 In (2 at 2.87, 2 at 2.89 and 2 at 2.99 Å)"}, "lowest_mixture_of_other_formulas": [{"formula": "In", "space_group": "Cmce", "share_of_atoms": 0.545, "formation_energy_eV_per_atom": -0.019, "lies_below_the_elements_reference": true, "structure_is_by_analogy": true}, {"formula": "Ga", "share_of_atoms": 0.455}], "energy_above_that_mixture_meV_per_atom": 75}, "notes_on_the_results": {"notes": ["DFT reaches this structure both by itself and after a learned potential has taken the relaxation's first steps. No distortion of lower symmetry was looked for, except any that an order of spins or orbitals brings, so the crystal may be unstable against one.", "The crystal's relaxation moved far from the starting structure.", "No moments survive from a start with parallel spins."]}, "run_times": {"relaxation_and_ground_state": ["The learned potential PET-MAD, first guess at the structure, which DFT may not use (11 atoms): 14 s on 4 vCPUs (AMD EPYC).", "r²SCAN single point, 3 runs (11 atoms): from 12 s (135 k-points, light settings) to 26 s (45 k-points, spin-polarised) on 4 vCPUs (Intel Xeon), summing to 62 s.", "r²SCAN single point, 2 runs (11 atoms): 8 s (135 k-points, spin-polarised, light settings) and 23 s (360 k-points) on 16 vCPUs (Intel Xeon).", "r²SCAN relaxation, 5 runs (11 atoms): from 7 s (63 k-points, 6 steps) to 40 s (160 k-points, 16 steps) on 16 vCPUs, summing to 1.7 min.", "r²SCAN single point with band energies (11 atoms, 192 k-points, bands at 258 k-points): 29 s on 16 vCPUs (Intel Xeon).", "Together these used 49 vCPU-minutes."]}}